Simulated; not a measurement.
{"formula": "K4BaV2S8", "space_group": "Ibam", "property": "shifts of the vibrations at Γ with pressure", "method": {"name": "harmonic modes at Γ, from force constants by displacements in r²SCAN+rVV10, in cells with 2% less and more volume, with the shape and atoms relaxed", "program": "The DFT code, with our own scripts for the modes and their slopes", "known_error": "In our tests on 14 insulators without moments, half of 62 measured slopes, all under 10 cm⁻¹ per GPa, were met within 0.4, and nine in ten within 1.1."}, "notes": ["A Grüneisen parameter is −d ln ν/d ln V, and a slope is that times the frequency over the bulk modulus, both at zero pressure and 0 K.", "Under 50 cm⁻¹ neither a Grüneisen parameter nor a slope counts as a value, since a small error in the forces can change them much.", "In our tests, two codes' Grüneisen parameters differed by up to 0.15 for lines above 170 cm⁻¹, and mostly by up to 0.4 for those from 90 to 150, and none under 90 was compared. For a line near 90 cm⁻¹ that pressure softens fast, they were −5.9 and −4.4.", "Polar modes are taken at their transverse frequencies.", "The remaining notes are on the crystal's structure and ground state.", "The gap in r²SCAN+rVV10 is typically 20 to 30% too narrow, by our tests."], "values": {"highest_mode_slope_cm-1_per_GPa": 6.4, "highest_mode_gruneisen_parameter": 0.31, "least_gruneisen_parameter_of_modes_from_50_cm-1": 0.28, "modes": [{"frequency_cm-1": 47, "symmetry": "B3g", "allowed_in": "Raman", "gruneisen_parameter": null, "slope_cm-1_per_GPa": null, "kinetic_energy_and_motion": "S 70%, K 24%; turns VS₄ groups"}, {"frequency_cm-1": 50, "symmetry": "B1u", "allowed_in": "infrared", "gruneisen_parameter": null, "slope_cm-1_per_GPa": null, "kinetic_energy_and_motion": "S 79%, K 21%; turns VS₄ groups"}, {"frequency_cm-1": 56, "symmetry": "B2g", "allowed_in": "Raman", "gruneisen_parameter": 2.2, "slope_cm-1_per_GPa": 4.9, "kinetic_energy_and_motion": "S 69%, Ba 15%; turns VS₄ groups"}, {"frequency_cm-1": 59, "symmetry": "B3u", "allowed_in": "infrared", "gruneisen_parameter": 3.2, "slope_cm-1_per_GPa": 7.5, "kinetic_energy_and_motion": "K 53%, S 22%, Ba 22%"}, {"frequency_cm-1": 60, "symmetry": "B1g", "allowed_in": "Raman", "gruneisen_parameter": 1.9, "slope_cm-1_per_GPa": 4.6, "kinetic_energy_and_motion": "S 55%, K 26%, V 19%; shifts VS₄ groups"}, {"frequency_cm-1": 62, "symmetry": "B1u", "allowed_in": "infrared", "gruneisen_parameter": 4.5, "slope_cm-1_per_GPa": 11.0, "kinetic_energy_and_motion": "K 89%"}, {"frequency_cm-1": 64, "symmetry": "B3g", "allowed_in": "Raman", "gruneisen_parameter": 0.6, "slope_cm-1_per_GPa": 1.4, "kinetic_energy_and_motion": "Ba 41%, S 32%, K 19%"}, {"frequency_cm-1": 65, "symmetry": "B1g", "allowed_in": "Raman", "gruneisen_parameter": 1.1, "slope_cm-1_per_GPa": 2.9, "kinetic_energy_and_motion": "S 40%, Ba 29%, V 16%"}, {"frequency_cm-1": 69, "symmetry": "B3g", "allowed_in": "Raman", "gruneisen_parameter": 1.5, "slope_cm-1_per_GPa": 4.1, "kinetic_energy_and_motion": "K 40%, Ba 36%, S 19%"}, {"frequency_cm-1": 71, "symmetry": "B2g", "allowed_in": "Raman", "gruneisen_parameter": 1.9, "slope_cm-1_per_GPa": 5.5, "kinetic_energy_and_motion": "Ba 47%, K 35%"}, {"frequency_cm-1": 72, "symmetry": "B3u", "allowed_in": "infrared", "gruneisen_parameter": 2.3, "slope_cm-1_per_GPa": 6.6, "kinetic_energy_and_motion": "K 47%, S 34%"}, {"frequency_cm-1": 72, "symmetry": "B2u", "allowed_in": "infrared", "gruneisen_parameter": 1.6, "slope_cm-1_per_GPa": 4.6, "kinetic_energy_and_motion": "K 40%, S 32%, Ba 24%"}, {"frequency_cm-1": 73, "symmetry": "Ag", "allowed_in": "Raman", "gruneisen_parameter": 3.5, "slope_cm-1_per_GPa": 10.1, "kinetic_energy_and_motion": "K 96%"}, {"frequency_cm-1": 76, "symmetry": "Au", "allowed_in": "neither Raman nor infrared", "gruneisen_parameter": 2.0, "slope_cm-1_per_GPa": 5.9, "kinetic_energy_and_motion": "K 63%, S 32%"}, {"frequency_cm-1": 78, "symmetry": "B2g", "allowed_in": "Raman", "gruneisen_parameter": 2.6, "slope_cm-1_per_GPa": 8.0, "kinetic_energy_and_motion": "K 57%, S 32%"}, {"frequency_cm-1": 80, "symmetry": "B1u", "allowed_in": "infrared", "gruneisen_parameter": 1.1, "slope_cm-1_per_GPa": 3.6, "kinetic_energy_and_motion": "Ba 37%, S 34%, K 29%"}, {"frequency_cm-1": 81, "symmetry": "Au", "allowed_in": "neither Raman nor infrared", "gruneisen_parameter": 4.1, "slope_cm-1_per_GPa": 13.1, "kinetic_energy_and_motion": "S 57%, K 40%"}, {"frequency_cm-1": 81, "symmetry": "B3u", "allowed_in": "infrared", "gruneisen_parameter": 3.5, "slope_cm-1_per_GPa": 11.1, "kinetic_energy_and_motion": "K 97%"}, {"frequency_cm-1": 81, "symmetry": "Ag", "allowed_in": "Raman", "gruneisen_parameter": 1.5, "slope_cm-1_per_GPa": 4.8, "kinetic_energy_and_motion": "S 62%, V 24%; shifts VS₄ groups"}, {"frequency_cm-1": 82, "symmetry": "B2u", "allowed_in": "infrared", "gruneisen_parameter": 2.8, "slope_cm-1_per_GPa": 9.0, "kinetic_energy_and_motion": "K 50%, S 34%, V 15%"}, {"frequency_cm-1": 82, "symmetry": "B1g", "allowed_in": "Raman", "gruneisen_parameter": 2.4, "slope_cm-1_per_GPa": 7.7, "kinetic_energy_and_motion": "K 49%, S 40%"}, {"frequency_cm-1": 84, "symmetry": "B3g", "allowed_in": "Raman", "gruneisen_parameter": 2.7, "slope_cm-1_per_GPa": 9.0, "kinetic_energy_and_motion": "K 74%, S 19%"}, {"frequency_cm-1": 88, "symmetry": "B2u", "allowed_in": "infrared", "gruneisen_parameter": 3.4, "slope_cm-1_per_GPa": 12.0, "kinetic_energy_and_motion": "K 71%, S 22%"}, {"frequency_cm-1": 90, "symmetry": "B1g", "allowed_in": "Raman", "gruneisen_parameter": 2.3, "slope_cm-1_per_GPa": 8.3, "kinetic_energy_and_motion": "K 78%"}, {"frequency_cm-1": 90, "symmetry": "Ag", "allowed_in": "Raman", "gruneisen_parameter": 1.0, "slope_cm-1_per_GPa": 3.4, "kinetic_energy_and_motion": "K 73%, S 18%"}, {"frequency_cm-1": 96, "symmetry": "Au", "allowed_in": "neither Raman nor infrared", "gruneisen_parameter": 1.5, "slope_cm-1_per_GPa": 5.6, "kinetic_energy_and_motion": "S 52%, K 33%, V 15%"}, {"frequency_cm-1": 100, "symmetry": "B2u", "allowed_in": "infrared", "gruneisen_parameter": 2.0, "slope_cm-1_per_GPa": 7.9, "kinetic_energy_and_motion": "S 50%, K 48%"}, {"frequency_cm-1": 100, "symmetry": "B1g", "allowed_in": "Raman", "gruneisen_parameter": 2.0, "slope_cm-1_per_GPa": 8.1, "kinetic_energy_and_motion": "K 57%, S 29%"}, {"frequency_cm-1": 102, "symmetry": "B2g", "allowed_in": "Raman", "gruneisen_parameter": 1.9, "slope_cm-1_per_GPa": 7.9, "kinetic_energy_and_motion": "K 42%, S 35%, Ba 18%"}, {"frequency_cm-1": 105, "symmetry": "B3u", "allowed_in": "infrared", "gruneisen_parameter": 2.0, "slope_cm-1_per_GPa": 8.5, "kinetic_energy_and_motion": "S 40%, Ba 35%, V 16%"}, {"frequency_cm-1": 111, "symmetry": "B2g", "allowed_in": "Raman", "gruneisen_parameter": 2.3, "slope_cm-1_per_GPa": 10.2, "kinetic_energy_and_motion": "S 63%, K 35%"}, {"frequency_cm-1": 111, "symmetry": "Ag", "allowed_in": "Raman", "gruneisen_parameter": 2.9, "slope_cm-1_per_GPa": 12.6, "kinetic_energy_and_motion": "S 48%, K 32%, V 20%; shifts VS₄ groups"}, {"frequency_cm-1": 114, "symmetry": "B3g", "allowed_in": "Raman", "gruneisen_parameter": 2.3, "slope_cm-1_per_GPa": 10.4, "kinetic_energy_and_motion": "K 60%, S 35%"}, {"frequency_cm-1": 115, "symmetry": "B1g", "allowed_in": "Raman", "gruneisen_parameter": 1.4, "slope_cm-1_per_GPa": 6.1, "kinetic_energy_and_motion": "Ba 39%, S 32%, K 25%"}, {"frequency_cm-1": 119, "symmetry": "Au", "allowed_in": "neither Raman nor infrared", "gruneisen_parameter": 2.1, "slope_cm-1_per_GPa": 9.7, "kinetic_energy_and_motion": "K 51%, S 44%"}, {"frequency_cm-1": 121, "symmetry": "B3u", "allowed_in": "infrared", "gruneisen_parameter": 1.8, "slope_cm-1_per_GPa": 8.8, "kinetic_energy_and_motion": "K 51%, S 35%"}, {"frequency_cm-1": 124, "symmetry": "B1u", "allowed_in": "infrared", "gruneisen_parameter": 2.4, "slope_cm-1_per_GPa": 11.8, "kinetic_energy_and_motion": "K 63%, S 29%"}, {"frequency_cm-1": 124, "symmetry": "B2u", "allowed_in": "infrared", "gruneisen_parameter": 1.3, "slope_cm-1_per_GPa": 6.3, "kinetic_energy_and_motion": "Ba 49%, S 33%"}, {"frequency_cm-1": 131, "symmetry": "B2g", "allowed_in": "Raman", "gruneisen_parameter": 2.1, "slope_cm-1_per_GPa": 11.1, "kinetic_energy_and_motion": "S 57%, K 16%, Ba 15%"}, {"frequency_cm-1": 132, "symmetry": "B1u", "allowed_in": "infrared", "gruneisen_parameter": 1.7, "slope_cm-1_per_GPa": 8.9, "kinetic_energy_and_motion": "S 67%, Ba 21%; turns VS₄ groups"}, {"frequency_cm-1": 133, "symmetry": "B3g", "allowed_in": "Raman", "gruneisen_parameter": 1.7, "slope_cm-1_per_GPa": 9.0, "kinetic_energy_and_motion": "S 65%, K 19%; turns VS₄ groups"}, {"frequency_cm-1": 134, "symmetry": "Au", "allowed_in": "neither Raman nor infrared", "gruneisen_parameter": 2.2, "slope_cm-1_per_GPa": 11.5, "kinetic_energy_and_motion": "S 84%; turns VS₄ groups"}, {"frequency_cm-1": 135, "symmetry": "Ag", "allowed_in": "Raman", "gruneisen_parameter": 2.0, "slope_cm-1_per_GPa": 10.6, "kinetic_energy_and_motion": "K 59%, S 37%"}, {"frequency_cm-1": 136, "symmetry": "B3u", "allowed_in": "infrared", "gruneisen_parameter": 2.1, "slope_cm-1_per_GPa": 11.2, "kinetic_energy_and_motion": "K 61%, S 31%"}, {"frequency_cm-1": 137, "symmetry": "B2u", "allowed_in": "infrared", "gruneisen_parameter": 2.1, "slope_cm-1_per_GPa": 11.5, "kinetic_energy_and_motion": "K 52%, S 34%"}, {"frequency_cm-1": 139, "symmetry": "B1g", "allowed_in": "Raman", "gruneisen_parameter": 2.1, "slope_cm-1_per_GPa": 11.6, "kinetic_energy_and_motion": "K 80%, S 18%"}, {"frequency_cm-1": 142, "symmetry": "B1u", "allowed_in": "infrared", "gruneisen_parameter": 1.9, "slope_cm-1_per_GPa": 10.7, "kinetic_energy_and_motion": "K 56%, S 28%"}, {"frequency_cm-1": 146, "symmetry": "B3g", "allowed_in": "Raman", "gruneisen_parameter": 2.0, "slope_cm-1_per_GPa": 11.3, "kinetic_energy_and_motion": "K 60%, S 33%"}, {"frequency_cm-1": 146, "symmetry": "Ag", "allowed_in": "Raman", "gruneisen_parameter": 2.2, "slope_cm-1_per_GPa": 12.5, "kinetic_energy_and_motion": "S 69%, K 24%"}, {"frequency_cm-1": 148, "symmetry": "B3u", "allowed_in": "infrared", "gruneisen_parameter": 1.5, "slope_cm-1_per_GPa": 8.8, "kinetic_energy_and_motion": "K 52%, S 45%"}, {"frequency_cm-1": 149, "symmetry": "B1g", "allowed_in": "Raman", "gruneisen_parameter": 1.6, "slope_cm-1_per_GPa": 9.2, "kinetic_energy_and_motion": "K 61%, S 23%"}, {"frequency_cm-1": 180, "symmetry": "B3u", "allowed_in": "infrared", "gruneisen_parameter": 0.72, "slope_cm-1_per_GPa": 5.1, "kinetic_energy_and_motion": "S 93%; bends VS₄ groups"}, {"frequency_cm-1": 182, "symmetry": "B2u", "allowed_in": "infrared", "gruneisen_parameter": 0.69, "slope_cm-1_per_GPa": 5.0, "kinetic_energy_and_motion": "S 94%; bends VS₄ groups"}, {"frequency_cm-1": 183, "symmetry": "Ag", "allowed_in": "Raman", "gruneisen_parameter": 0.58, "slope_cm-1_per_GPa": 4.2, "kinetic_energy_and_motion": "S 94%; bends VS₄ groups"}, {"frequency_cm-1": 185, "symmetry": "B1g", "allowed_in": "Raman", "gruneisen_parameter": 0.7, "slope_cm-1_per_GPa": 5.1, "kinetic_energy_and_motion": "S 87%; bends VS₄ groups"}, {"frequency_cm-1": 186, "symmetry": "B1u", "allowed_in": "infrared", "gruneisen_parameter": 0.73, "slope_cm-1_per_GPa": 5.4, "kinetic_energy_and_motion": "S 89%; bends VS₄ groups"}, {"frequency_cm-1": 187, "symmetry": "B2g", "allowed_in": "Raman", "gruneisen_parameter": 0.59, "slope_cm-1_per_GPa": 4.3, "kinetic_energy_and_motion": "S 97%; bends VS₄ groups"}, {"frequency_cm-1": 192, "symmetry": "B3g", "allowed_in": "Raman", "gruneisen_parameter": 0.76, "slope_cm-1_per_GPa": 5.8, "kinetic_energy_and_motion": "S 95%; bends VS₄ groups"}, {"frequency_cm-1": 198, "symmetry": "Au", "allowed_in": "neither Raman nor infrared", "gruneisen_parameter": 0.55, "slope_cm-1_per_GPa": 4.3, "kinetic_energy_and_motion": "S 93%; bends VS₄ groups"}, {"frequency_cm-1": 205, "symmetry": "B3u", "allowed_in": "infrared", "gruneisen_parameter": 0.37, "slope_cm-1_per_GPa": 3.0, "kinetic_energy_and_motion": "S 82%, V 18%; bends VS₄ groups"}, {"frequency_cm-1": 207, "symmetry": "B1u", "allowed_in": "infrared", "gruneisen_parameter": 0.42, "slope_cm-1_per_GPa": 3.5, "kinetic_energy_and_motion": "S 85%; bends VS₄ groups"}, {"frequency_cm-1": 207, "symmetry": "B2u", "allowed_in": "infrared", "gruneisen_parameter": 0.35, "slope_cm-1_per_GPa": 2.9, "kinetic_energy_and_motion": "S 83%, V 16%; bends VS₄ groups"}, {"frequency_cm-1": 211, "symmetry": "Ag", "allowed_in": "Raman", "gruneisen_parameter": 0.45, "slope_cm-1_per_GPa": 3.7, "kinetic_energy_and_motion": "S 87%; bends VS₄ groups"}, {"frequency_cm-1": 211, "symmetry": "B3g", "allowed_in": "Raman", "gruneisen_parameter": 0.36, "slope_cm-1_per_GPa": 3.0, "kinetic_energy_and_motion": "S 83%, V 17%; bends VS₄ groups"}, {"frequency_cm-1": 212, "symmetry": "B1g", "allowed_in": "Raman", "gruneisen_parameter": 0.33, "slope_cm-1_per_GPa": 2.8, "kinetic_energy_and_motion": "S 79%, V 20%; bends VS₄ groups"}, {"frequency_cm-1": 213, "symmetry": "B2g", "allowed_in": "Raman", "gruneisen_parameter": 0.47, "slope_cm-1_per_GPa": 4.0, "kinetic_energy_and_motion": "S 85%; bends VS₄ groups"}, {"frequency_cm-1": 214, "symmetry": "Ag", "allowed_in": "Raman", "gruneisen_parameter": 0.45, "slope_cm-1_per_GPa": 3.8, "kinetic_energy_and_motion": "S 82%, V 17%; bends VS₄ groups"}, {"frequency_cm-1": 216, "symmetry": "B3u", "allowed_in": "infrared", "gruneisen_parameter": 0.43, "slope_cm-1_per_GPa": 3.7, "kinetic_energy_and_motion": "S 78%, V 21%; bends VS₄ groups"}, {"frequency_cm-1": 217, "symmetry": "B1g", "allowed_in": "Raman", "gruneisen_parameter": 0.74, "slope_cm-1_per_GPa": 6.4, "kinetic_energy_and_motion": "S 86%; bends VS₄ groups"}, {"frequency_cm-1": 219, "symmetry": "B2u", "allowed_in": "infrared", "gruneisen_parameter": 0.61, "slope_cm-1_per_GPa": 5.3, "kinetic_energy_and_motion": "S 80%, V 19%; bends VS₄ groups"}, {"frequency_cm-1": 221, "symmetry": "Au", "allowed_in": "neither Raman nor infrared", "gruneisen_parameter": 0.49, "slope_cm-1_per_GPa": 4.2, "kinetic_energy_and_motion": "S 87%; bends VS₄ groups"}, {"frequency_cm-1": 426, "symmetry": "B1g", "allowed_in": "Raman", "gruneisen_parameter": 0.28, "slope_cm-1_per_GPa": 4.7, "kinetic_energy_and_motion": "S 100%; stretches V–S symmetrically"}, {"frequency_cm-1": 428, "symmetry": "B2u", "allowed_in": "infrared", "gruneisen_parameter": 0.29, "slope_cm-1_per_GPa": 4.9, "kinetic_energy_and_motion": "S 100%; stretches V–S symmetrically"}, {"frequency_cm-1": 430, "symmetry": "B3u", "allowed_in": "infrared", "gruneisen_parameter": 0.31, "slope_cm-1_per_GPa": 5.3, "kinetic_energy_and_motion": "S 100%; stretches V–S symmetrically"}, {"frequency_cm-1": 431, "symmetry": "Ag", "allowed_in": "Raman", "gruneisen_parameter": 0.33, "slope_cm-1_per_GPa": 5.7, "kinetic_energy_and_motion": "S 100%; stretches V–S symmetrically"}, {"frequency_cm-1": 480, "symmetry": "B2u", "allowed_in": "infrared", "gruneisen_parameter": 0.32, "slope_cm-1_per_GPa": 6.0, "kinetic_energy_and_motion": "V 50%, S 49%; stretches V–S antisymmetrically"}, {"frequency_cm-1": 484, "symmetry": "B3u", "allowed_in": "infrared", "gruneisen_parameter": 0.28, "slope_cm-1_per_GPa": 5.3, "kinetic_energy_and_motion": "V 51%, S 49%; stretches V–S antisymmetrically"}, {"frequency_cm-1": 488, "symmetry": "B1g", "allowed_in": "Raman", "gruneisen_parameter": 0.29, "slope_cm-1_per_GPa": 5.5, "kinetic_energy_and_motion": "V 52%, S 48%; stretches V–S antisymmetrically"}, {"frequency_cm-1": 489, "symmetry": "Ag", "allowed_in": "Raman", "gruneisen_parameter": 0.28, "slope_cm-1_per_GPa": 5.4, "kinetic_energy_and_motion": "V 50%, S 50%; stretches V–S antisymmetrically"}, {"frequency_cm-1": 489, "symmetry": "B1u", "allowed_in": "infrared", "gruneisen_parameter": 0.3, "slope_cm-1_per_GPa": 5.8, "kinetic_energy_and_motion": "V 53%, S 47%; stretches V–S antisymmetrically"}, {"frequency_cm-1": 498, "symmetry": "B2g", "allowed_in": "Raman", "gruneisen_parameter": 0.32, "slope_cm-1_per_GPa": 6.3, "kinetic_energy_and_motion": "V 51%, S 49%; stretches V–S antisymmetrically"}, {"frequency_cm-1": 501, "symmetry": "B3g", "allowed_in": "Raman", "gruneisen_parameter": 0.3, "slope_cm-1_per_GPa": 6.0, "kinetic_energy_and_motion": "V 51%, S 49%; stretches V–S antisymmetrically"}, {"frequency_cm-1": 508, "symmetry": "B1g", "allowed_in": "Raman", "gruneisen_parameter": 0.39, "slope_cm-1_per_GPa": 7.9, "kinetic_energy_and_motion": "S 50%, V 50%; stretches V–S antisymmetrically"}, {"frequency_cm-1": 510, "symmetry": "Ag", "allowed_in": "Raman", "gruneisen_parameter": 0.31, "slope_cm-1_per_GPa": 6.2, "kinetic_energy_and_motion": "V 50%, S 50%; stretches V–S antisymmetrically"}, {"frequency_cm-1": 513, "symmetry": "B3u", "allowed_in": "infrared", "gruneisen_parameter": 0.34, "slope_cm-1_per_GPa": 6.8, "kinetic_energy_and_motion": "S 50%, V 50%; stretches V–S antisymmetrically"}, {"frequency_cm-1": 516, "symmetry": "B2u", "allowed_in": "infrared", "gruneisen_parameter": 0.41, "slope_cm-1_per_GPa": 8.3, "kinetic_energy_and_motion": "V 51%, S 49%; stretches V–S antisymmetrically"}, {"frequency_cm-1": 520, "symmetry": "Au", "allowed_in": "neither Raman nor infrared", "gruneisen_parameter": 0.31, "slope_cm-1_per_GPa": 6.4, "kinetic_energy_and_motion": "S 51%, V 49%; stretches V–S antisymmetrically"}], "bulk_modulus_GPa": 25, "percent_change_of_axes_for_1_percent_of_volume": {"a": 0.32, "b": 0.42, "c": 0.27}}, "structure": {"cell": {"a": 8.92, "b": 18.244, "c": 9.875}, "sites": [["K", "8g", 0, 0.2497, 0.25], ["K", "8j", 0.1261, 0.4245, 0], ["Ba", "4a", 0, 0, 0.25], ["V", "8j", 0.21, 0.135, 0], ["S", "8j", 0.025, 0.8919, 0], ["S", "8j", 0.2329, 0.2512, 0], ["S", "16k", 0.1899, 0.4113, 0.3224]], "relaxed_in": "r²SCAN+rVV10", "starting_structure": "a measured one from the Crystallography Open Database"}, "ground_state": {"method": "r²SCAN+rVV10", "program": "dft", "energy_above_hull_meV_per_atom": 0, "magnetic_order": "none"}, "notes_on_the_results": {"notes": ["A separate calculation of its harmonic spectrum, by frozen waves, found no imaginary mode at its own wavevectors."]}, "run_times": {"this_property": ["r²SCAN+rVV10 relaxation in a fixed cell, 6 runs (30 atoms, 48 k-points): from 15 s (3 steps) to 51 s (4 steps) on 16 vCPUs, summing to 2.5 min.", "r²SCAN+rVV10 finite-difference Γ-point phonons with their ground state, 3 runs (30 atoms, 3×3×3 k-mesh): 5.0 to 7.0 min each on 16 vCPUs (Intel Xeon), summing to 18 min.", "Together these used 5.4 vCPU-hours."]}}